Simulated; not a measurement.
{"formula": "C16H16O5", "space_group": "P2_1", "property": "effective masses", "method": {"name": "r²SCAN+rVV10 without spin–orbit coupling or phonons, as the bare bands' conductivity masses, averaged over each edge's carriers at 300 K", "program": "The DFT code and BoltzTraP2 26.3.1"}, "notes": ["A carrier's mass is the harmonic mean over directions.", "The distance to the next band is the least at one k-point, among the states within 0.1 eV of the edge.", "A density-of-states mass gives the effective density of states at 300 K, and can lie under the conductivity mass where a band isn't parabolic.", "Values are capped at 50 mₑ. A heavier mass is only rough, and the interpolation's noise can make it far too light.", "Coordinates of k are in the reciprocal axes of the conventional cell.", "The remaining notes are on the crystal's structure and ground state.", "In a crystal of molecules, the gap in r²SCAN+rVV10 was typically 35 to 45% narrower than by G₀W₀ in our tests."], "structure": {"cell": {"a": 7.897, "b": 6.011, "c": 13.617, "beta": 90.11}, "sites": [["C", "2a", 0.0295, -0.0013, 0.0876], ["C", "2a", 0.0363, 0.0969, 0.6967], ["C", "2a", 0.086, 0.4562, 0.3621], ["C", "2a", 0.0949, 0.1611, 0.2316], ["C", "2a", 0.1161, 0.5701, 0.869], ["C", "2a", 0.1376, 0.5328, 0.4538], ["C", "2a", 0.1564, 0.2598, 0.3223], ["C", "2a", 0.165, 0.0558, 0.1524], ["C", "2a", 0.2117, 1, 0.7043], ["C", "2a", 0.2613, 0.4163, 0.5058], ["C", "2a", 0.2896, 0.1561, 0.3738], ["C", "2a", 0.298, 0.5545, 0.8945], ["C", "2a", 0.3398, 0.2317, 0.4657], ["C", "2a", 0.3947, 0.774, 0.9098], ["C", "2a", 0.4339, 0.9078, 0.8176], ["C", "2a", 0.4238, 0.5722, 0.1676], ["H", "2a", 0.0117, 0.6272, 0.2293], ["H", "2a", 0.0373, 0.9126, 0.0181], ["H", "2a", 0.0493, 0.2593, 0.6612], ["H", "2a", 0.084, 0.6841, 0.4842], ["H", "2a", 0.2977, 0.021, 0.1433], ["H", "2a", 0.2797, 0.6337, 0.6113], ["H", "2a", 0.3058, 0.4557, 0.9617], ["H", "2a", 0.3288, 0.8817, 0.9622], ["H", "2a", 0.3072, 0.4832, 0.1497], ["H", "2a", 0.3628, 0.4589, 0.8372], ["H", "2a", 0.4012, 0.6697, 0.2336], ["H", "2a", 0.4367, 0.1446, 0.5068], ["H", "2a", 0.4748, 0.9532, 0.3657], ["H", "2a", 0.4624, 0.7975, 0.7561], ["H", "2a", 0.4532, 0.6849, 0.1071], ["H", "2a", 0.5168, 0.7317, 0.9431], ["O", "2a", 0.0775, 0.6664, 0.7812], ["O", "2a", 0.2804, 0.0322, 0.7925], ["O", "2a", 0.283, 0.9045, 0.6372], ["O", "2a", 0.3111, 0.4778, 0.598], ["O", "2a", 0.3671, 0.98, 0.3316]], "relaxed_in": "r²SCAN+rVV10", "starting_structure": "a measured one from the Crystallography Open Database"}, "values": {"electron_mass_mₑ": 13, "electron_masses_by_direction_mₑ": {"along b": 7.6, "along a": 11, "normal to the ab plane": "over 50"}, "electron_density_of_states_mass_mₑ": 8.6, "effective_density_of_conduction_states_at_300_K_per_cm3": 6.3e+20, "conduction_bottom_at": "zone-boundary point k = (0.5, 0, 0)", "distance_to_the_next_conduction_band_eV": 0.0, "hole_mass_mₑ": 13, "hole_masses_by_direction_mₑ": {"at 2° from c": 8.0, "at 2° from the normal to the bc plane": 16, "along b": 20}, "hole_density_of_states_mass_mₑ": 7.9, "effective_density_of_valence_states_at_300_K_per_cm3": 5.6e+20, "valence_top_at": "Γ", "distance_to_the_next_valence_band_eV": 0.0}, "ground_state": {"method": "r²SCAN+rVV10", "program": "dft", "energy_above_hull_meV_per_atom": 195, "magnetic_order": "none"}, "notes_on_the_results": {"notes": ["Electrons, whose edge lies at the zone-boundary point k = (0.5, 0, 0): 7.59 mₑ along b, 10.7 along a and 160 normal to the ab plane, with a harmonic mean of 13.0. Their density-of-states mass, with all bands and valleys, is 8.56 mₑ. At the edge's own wavevector, the next band lies 0.03 eV higher. Among the states within 0.1 eV of the edge, that vertical distance falls to zero."], "on_the_method": {"known_error": "We have no test on crystals of molecules or on bands as narrow as its electrons' and holes', whose masses depend strongly on the functional, and whose real carriers often hop as small polarons."}}, "run_times": {"this_property": ["r²SCAN+rVV10 single point with band energies, 5 runs (74 atoms, 18 k-points): from 24 s (bands at 5 k-points) to 5.3 min (bands at 320 k-points) on 16 vCPUs (Intel Xeon), summing to 13 min.", "BoltzTraP2, band interpolation and Boltzmann transport (74 atoms, 6 bands, 148 irreducible k-points): 3 s on 4 vCPUs (AMD EPYC).", "Together these used 3.4 vCPU-hours."]}}